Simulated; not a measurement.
{"formula": "Ba4YZn5", "space_group": "P4/mmm", "property": "optical response and colour of a metal", "method": {"name": "r²SCAN", "program": "dft", "known_error": "In our tests on 21 metals, its reflectance near 633 nm missed the measured one by 4 percentage points in the median, but by 19 to 28 in copper, TiN and AuAl₂, and in an earlier test by 38 in VN."}, "notes": ["The spectrum is that of independent particles, without local fields or spin–orbit coupling. The free electrons' damping isn't calculated, but taken as 0.1 eV. The transitions between bands are smeared by 0.1 eV, and their lifetimes, which would smooth peaks and dips, are left out.", "A reflectance is a flat surface's at normal incidence, and the colour is that of its mirror reflection in daylight. They and ε are means over polarisations. The film is free-standing and has that mean ε, and the sunlight is AM1.5G. The sphere is far smaller than the wavelength, and a value for a range is a mean over photon energy. The dip is the lowest clear local minimum from 390 to 750 nm, and its place is only rough.", "The lowest plasmon is taken as the first energy at which ε₁ rises through zero with an ε₂ under 2, or under 5 if that zero is sharp. The strongest peak of energy loss can lie far higher. Over 8 eV ε₁ often grazes zero, so the plasmon can be many eV wide, and another zero could have counted. Its energy hasn't been tested against measurement."], "caution": "The crystal's structure or ground state is in some doubt; see the notes after the results.", "values": {"unscreened_plasma_energy_of_free_electrons_eV": 4.07, "least_unscreened_plasma_energy_over_polarisations_eV": 2.84, "polarisation_of_plasmon_and_onset": "across c", "lowest_plasmon_eV": 8.77, "interband_onset_eV": null, "reflectance_percent": {"450 nm": 61, "550 nm": 51, "633 nm": 55, "650 nm": 55}, "permittivity_at_633_nm": {"ε1": -4.7, "ε2": 12}, "dip_in_reflectance": {"wavelength_nm": 570, "reflectance_percent": 50}, "interband_ε2": {"0.5 eV": 61, "0.75 eV": 38, "1 eV": 26, "1.25 eV": 19, "1.5 eV": 13, "2 eV": 11, "3 eV": 4.4, "5 eV": 3.5}, "plasmonic_quality_−ε1/ε2_at_633_nm": 0.39, "colour_CIELAB": {"L*": 78, "a*": 2, "b*": -7, "C*": 7}, "sunlight_absorbed_by_an_opaque_piece_percent": 37, "daylight_through_a_10_nm_film_percent": 35, "width_of_hyperbolic_range_eV": 0.0, "absorption_of_a_small_sphere_in_water_um2_per_um3": {"400 to 700 nm": 32, "700 to 1350 nm": 7.6}, "mean_interband_ε2_from_800_to_2500_nm": 29}, "structure": {"cell": {"a": 3.938, "c": 20.022}, "sites": [["Ba", "2g", 0, 0, 0.1853], ["Ba", "2g", 0, 0, 0.3954], ["Y", "1a", 0, 0, 0], ["Zn", "1d", 0.5, 0.5, 0.5], ["Zn", "2h", 0.5, 0.5, 0.0696], ["Zn", "2h", 0.5, 0.5, 0.2922]], "relaxed_in": "r²SCAN", "starting_structure": "a guess, made by putting other elements into a known structure and scaling its cell"}, "ground_state": {"method": "r²SCAN", "program": "dft", "energy_above_hull_meV_per_atom": 84, "magnetic_order": "none"}, "notes_on_the_results": {"notes": ["The free electrons' plasma energy is 4.07 eV (4.6 across c and 2.8 along c). The plasmon is given for light polarised across c, where the crystal conducts best. With the transitions between bands, the lowest plasmon lies at 8.77 eV, where that polarisation's ε₁ rises through zero and ε₂, with the free electrons' part, is 0.66.", "Up to 8 eV, the mean ε₂ of the transitions between bands has a local peak of 7.4 at 4.2 eV. For light polarised across c, the ε₂ of the transitions between bands is already over 1 at 0.3 eV, the lowest energy that is looked at, so no onset is given. A clear window, in which it stays under 1 just above the plasmon, is looked for only where the plasmon lies under 5 eV.", "Between 0.5 and 5 eV, a small sphere of it in water absorbs with its most prominent peak at 3.24 eV, where its cross-section for each volume is 76 μm² per μm³ and ε is −2.9 + 3.8i for the polarisation that absorbs most. By 5 eV that cross-section has risen further, to 144. The sphere's plasmon needs ε₁ near −3.5 and a small ε₂.", "From 3.25 eV to 4.05 eV, ε₁ is negative for one polarisation and positive for another. But to count as hyperbolic it has to be larger in size than ε₂ in both, and no such range is 0.05 eV wide. Within that stretch it comes nearest at 3.48 eV, where ε is −0.89 + 4.0i across c and 1.1 + 5.1i along c.", "The remaining notes are on the crystal's structure and ground state.", "The crystal's relaxation moved far from the starting structure."]}, "run_times": {"this_property": ["r²SCAN single point with independent-particle optics (10 atoms, 256 k-points, 128-point k-mesh for the optics, 169 bands, k·p interpolation between the k-points): 2.1 min on 4 vCPUs (AMD EPYC)."]}}